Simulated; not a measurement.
{"formula": "Rh2AlSi", "space_group": "Cmcm", "property": "plasma frequency and Fermi velocity", "method": {"name": "r²SCAN", "program": "The DFT code and BoltzTraP2 26.3.1", "known_error": "In our tests on 28 metals, its plasma frequencies missed the measured ones by 13% in the median and were mostly too high, most of all in the magnets Fe and FeSn, at 1.7 and 2.6 times the measured."}, "notes": ["BoltzTraP2 interpolated the bands from 327 irreducible k-points. The sums over the Fermi surface are at 300 K, without spin–orbit coupling. The plasma frequency is Drude's, unscreened. All electrons are taken to have one mean free path λ, which isn't calculated. Correlations that make electrons heavier are left out."], "values": {"plasma_frequency_eV": 4.92, "rms_fermi_velocity_1e5_m_per_s": 6.34, "resistivity_times_mean_free_path_1e-16_ohm_m2": 13.9, "lowest_plasma_frequency_eV": 3.64, "highest_plasma_frequency_eV": 5.81, "resistivity_times_mean_free_path_along_best_axis_1e-16_ohm_m2": 10.2, "resistivity_times_mean_free_path_along_worst_axis_1e-16_ohm_m2": 25.3}, "structure": {"cell": {"a": 2.879, "b": 10.749, "c": 6.948}, "sites": [["Rh", "8f", 0, 0.1306, 0.0357], ["Al", "4c", 0, 0.479, 0.25], ["Si", "4c", 0, 0.7468, 0.25]], "relaxed_in": "r²SCAN", "starting_structure": "a calculated one from the Alexandria database"}, "ground_state": {"method": "r²SCAN", "program": "dft", "energy_above_hull_meV_per_atom": 102, "magnetic_order": "none"}, "notes_on_the_results": {"notes": ["The plasma frequency is 5.81 eV along c, 5.06 along a and 3.64 along b, with a root mean square of 4.92. On their own k-mesh, these sums have 0.31 states per eV and atom at the Fermi level.", "The resistivity times λ is 10.2 × 10⁻¹⁶ Ω m² along c, 12.7 along a and 25.3 along b, with a harmonic mean of 13.9."]}, "run_times": {"this_property": ["r²SCAN single point with band energies (8 atoms, 450 k-points, bands at 144 k-points): 27 s on 4 vCPUs (Intel Xeon).", "r²SCAN single point with band energies, 2 runs (8 atoms, 450 k-points): 6 s (bands at 320 k-points) and 10 s (bands at 327 k-points) on 16 vCPUs.", "BoltzTraP2, band interpolation and Boltzmann transport, 2 runs (8 atoms, 5 bands): 5 s (144 irreducible k-points) and 7 s (327 irreducible k-points) on 4 vCPUs (AMD EPYC).", "Together these used 6.9 vCPU-minutes."]}}